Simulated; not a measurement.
{"formula": "In4AsP3", "space_group": "Amm2", "property": "surface energy and band edges", "of": {"face": "(0 0 1)", "terminations": ["half a plane of In, with AsP at 1.51 Å beneath it as cut", "half a plane of In, with 2 P at 1.46 Å beneath it as cut"]}, "method": {"name": "r²SCAN+rVV10 on a slab, with HSE06 for the band edges that are marked so", "program": "dft", "known_error": "In our tests on ten faces, ionisation energies were on average 0.4 eV off in HSE06 and 0.8 in r²SCAN, and up to 1.1 and 1.7 too low (MgO), and seven faces' affinities 0.3 and 0.4 eV off on average, and up to 0.9 and 1.2; the surface energy is untested."}, "notes": ["The cut leaves half of one plane on each side, and a face that ends in a whole plane can have very different values.", "The cut breaks 8.5 In–P (2.55 to 2.57 Å) and 2.8 In–As (2.60 Å) bonds per nm², for the two new faces together.", "The slab's two sides differ, so its energy and stress are their means, and any pair of numbers is in the order of the terminations.", "The slab is bare and stoichiometric. A learned potential (PET-OMat) chose its cut and starting positions, from which r²SCAN+rVV10 relaxed it, with its middle held. A reconstruction may have been missed."], "caution": "Some of these results are doubtful; see the notes after them.", "values": {"mean_surface_energy_J_per_m2": 1.02, "ionisation_energy_eV": [4.83, 4.89], "electron_affinity_eV": [4.06, 4.12], "ionisation_energy_hse06_eV": [4.97, 5.03], "electron_affinity_hse06_eV": [3.86, 3.93], "mean_tensile_surface_stress_averaged_over_directions_N_per_m": 0.2, "outer_atoms_move_out_from_slab_middle_A": [{"In": -1.17}, {"In": {"least": -1.22, "greatest": -1.02}}]}, "structure": {"cell": {"a": 4.195, "b": 8.392, "c": 11.87}, "sites": [["In", "2a", 0, 0, 0], ["In", "2a", 0, 0, 0.4955], ["In", "4e", 0.5, 0.2456, 0.2438], ["As", "2b", 0.5, 0, 0.8704], ["P", "2b", 0.5, 0, 0.371], ["P", "4d", 0, 0.2493, 0.6208]], "relaxed_in": "r²SCAN+rVV10", "starting_structure": "a calculated one from the Materials Project", "slab": {"atoms": 64, "thickness_A": 23.7, "surface_cell": {"a": 8.39, "b": 8.39, "gamma": 90.0}}}, "ground_state": {"method": "r²SCAN+rVV10", "program": "dft", "energy_above_hull_meV_per_atom": 4, "magnetic_order": "none"}, "notes_on_the_results": {"notes": ["Relaxing moves In atoms by up to 1.2 Å, so the values are of a face that has rearranged, and may no longer end as it was cut.", "Another cut of this face gives 1.02 J/m², as the mean of its two sides.", "The remaining notes are on the crystal's structure and ground state.", "At its size, the gap in r²SCAN+rVV10 is typically 20 to 40% too narrow, by our tests, and can be under half the real one."]}, "run_times": {"this_property": ["The learned potential PET-OMat, first guess at the structure, which DFT may not use (8 atoms): 8 s on 4 vCPUs (AMD EPYC).", "The learned potential PET-OMat, screening and relaxations of candidate slabs, 4 runs (at most 128 atoms): from 24 s (1 face) to 4.1 min (13 faces) on 16 vCPUs, summing to 6.9 min.", "r²SCAN+rVV10 single point, 25 runs: from 15 s (16 atoms, 96 k-points) to 2.6 min (64 atoms, 49 k-points, cell with vacuum) on 16 vCPUs (AMD EPYC), summing to 22 min.", "r²SCAN+rVV10 single point, 5 runs: from 13 s (8 atoms, 144 k-points) to 36 s (24 atoms, 8 k-points, cell with vacuum) on 4 vCPUs (AMD EPYC), summing to 1.8 min.", "r²SCAN+rVV10 relaxation in a fixed cell, 8 runs (cell with vacuum): from 26 s (24 atoms, 12 k-points, 5 steps) to 58 s (40 atoms, 12 k-points, 6 steps) on 16 vCPUs (AMD EPYC), summing to 5.2 min.", "r²SCAN+rVV10 single point with band energies, 4 runs (cell with vacuum): from 53 s (40 atoms, 16 k-points, bands at 13 k-points) to 99 s (64 atoms, 16 k-points, bands at 16 k-points) on 16 vCPUs (AMD EPYC), summing to 5.1 min.", "r²SCAN+rVV10 single point with band energies, 2 runs (8 atoms, bands at 1 k-point): 10 s (105 k-points) and 11 s (96 k-points) on 4 vCPUs (AMD EPYC).", "HSE06 single point with band energies (8 atoms, 105 k-points, bands at 1 k-point): 27 s on 16 vCPUs (AMD EPYC).", "HSE06 single point, 4 runs (cell with vacuum): from 5.2 min (24 atoms, 9 k-points) to 37 min (48 atoms, 4 k-points) on 16 vCPUs (AMD EPYC), summing to 78 min.", "Together these used 31 vCPU-hours.", "These runs were for 7 cuts of its faces together."]}}